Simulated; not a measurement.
{"formula": "NaNp2F8", "space_group": "P-1", "property": "relaxed structure and formation energy", "method": {"name": "r²SCAN+U (U = 1 eV on Np)", "program": "dft", "known_error": "On 18 oxides and halides of Np and Pu in our tests, each left out of the fit of its elements' energies, it missed measured formation enthalpies by 0.04 eV per atom on average, but, partly against estimated enthalpies, it put some halides 0.05 to 0.27 too low."}, "notes": ["A learned potential took the relaxation's first steps, and DFT finished it. No distortion of lower symmetry was looked for, except any that an order of spins or orbitals brings, so the crystal may be unstable against one.", "The values with spin–orbit coupling rest on a further run, with no atom moved and the spins started along c. All the others leave it out.", "The hull is built from a list of measured and predicted phases of these elements, in the same method. Most of those were relaxed by a learned potential and then loosely by DFT, which in a few left the potential's cell as it was.", "The energies of the metals with a U, and of O₂, F₂ and Cl₂, each have a shift that is fitted to measured formation enthalpies.", "In our tests on halides, partly against estimated enthalpies, the method favoured trivalent Np too much, by up to 0.25 eV per atom, which bears on the energy above the hull.", "The states at the Fermi level are averaged over about 0.1 eV.", "A label such as F1 counts that element's sites, in the structure's order.", "The formation energy is relative to bcc Na, Np's fitted energy and F₂'s fitted energy.", "Our list of phases has no other structure of this formula, so none was compared.", "The moments on neptunium are the spins alone, without the orbital moment, which opposes the spin and is usually as large or larger. The real moments on neptunium, and their order, may be quite different, or they may vanish.", "Neptunium has no stable isotope, so this crystal is radioactive.", "The formation energy isn't corrected for spin–orbit coupling.", "r²SCAN+U can choose the wrong magnetic order, or give one to a crystal that really has none."], "caution": "Some of these results are doubtful; see the notes after them.", "structure": {"cell": {"a": 4.124, "b": 6.486, "c": 6.637, "alpha": 67.78, "beta": 72.36, "gamma": 77.01}, "sites": [["Na", "1a", 0, 0, 0], ["Np", "2i", 0.4076, 0.3223, 0.3217], ["F", "2i", 0.0037, 0.2007, 0.2258], ["F", "2i", 0.1938, 0.5084, 0.6028], ["F", "2i", 0.3872, 0.6753, 0.0624], ["F", "2i", 0.4469, 0.0657, 0.6665]], "relaxed_in": "r²SCAN+U (U = 1 eV on Np)", "before_relaxation": {"source": "a calculated one from the Alexandria database", "space_group": "C2/m", "cell": {"a": 11.237, "b": 7.389, "c": 4.129, "beta": 109.62}, "sites": [["Na", "2a", 0, 0, 0], ["Np", "4i", 0.3216, 0, 0.581], ["F", "4i", 0.2119, 0, 0.9748], ["F", "4i", 0.4412, 0, 0.1941], ["F", "8j", 0.1332, 0.2002, 0.3918]]}}, "values": {"formation_energy_eV_per_atom": -3.862, "energy_above_hull_meV_per_atom": 40, "band_gap_eV": 0.0, "states_at_fermi_level_per_eV_per_atom": 0.71, "unenhanced_sommerfeld_coefficient_mJ_per_K2_per_mol_of_atoms": 1.68, "density_g_per_cm3": 6.94, "volume_Å3_per_atom": 14.13, "magnetic_order": "ferromagnetic", "kind_of_order_is_decided_in_this_method": false, "net_moment_μB_per_formula_unit": 7.0, "band_gap_with_spin_orbit_eV": 0.0, "states_at_fermi_level_with_spin_orbit_per_eV_per_atom": 0.78, "dimensions_of_bonding": 3, "is_polar": false, "nearest_neighbours_Å": {"Np–F": 2.29, "Na–F": 2.32}, "neighbours": {"Na": "6 F (2 at 2.32, 2 at 2.33 and 2 at 2.38 Å)", "Np": "9 F at 2.29 to 2.46 Å", "F1": "2 Np at 2.33 and 2.37 Å and 1 Na at 2.33 Å", "F2": "3 Np (1 at 2.43, 1 at 2.44 and 1 at 2.46 Å)", "F3": "2 Np at 2.29 and 2.43 Å and 1 Na at 2.32 Å", "F4": "2 Np at 2.29 and 2.43 Å and 1 Na at 2.38 Å"}, "shortest_distances_of_other_pairs_Å": {"Na–Np": 3.58, "Np–Np": 3.94}, "lowest_mixture_of_other_formulas": [{"formula": "NpF3", "space_group": "P6_3cm", "share_of_atoms": 0.364, "formation_energy_eV_per_atom": -4.209, "structure_is_by_analogy": true}, {"formula": "NaNp2F9", "space_group": "Cc", "share_of_atoms": 0.364, "formation_energy_eV_per_atom": -3.836, "structure_is_by_analogy": true}, {"formula": "Na2NpF6", "space_group": "Immm", "share_of_atoms": 0.273, "formation_energy_eV_per_atom": -3.584, "structure_is_from": "our own calculations"}], "energy_above_that_mixture_meV_per_atom": 40}, "notes_on_the_results": {"notes": ["The crystal's relaxation began in space group C2/m with 11 atoms in the primitive cell, and didn't keep that symmetry.", "Through its 6 F, Na shares faces with 2 Np, and corners with 6 Np. Through its 9 F, Np shares a face with 1 Na, edges with 6 Np, and corners with 3 Na.", "The NaNp₂F₉ in the mixture lies 4 meV per atom below a measured form, which is in space group Pnma (COD 2106862).", "The magnetic order is undecided, since the lowest states are too close to rank with confidence.", "Occupations of the f shells' natural orbitals, out of 1 for each spin, with U = 1 eV on Np: Np, majority 1.00 × 3, 0.54, 0.06, 0.05, 0.03 and minority 0.05, 0.04, 0.03 × 2, 0.02 × 2, 0.01. These 5f orbitals are found without spin–orbit coupling, which would mix them, so the real states are combinations of them.", "The electrons with a U may settle in several states, and this is the lowest that a search found in this cell. The orbitals with a U have less symmetry than the starting structure, and the atoms were free to follow. An order of f orbitals can distort a crystal far more here than it really does.", "Its Fermi level lies about 0.1 eV above a gap of about 0.8 eV, with 1 electron between them for every 11 atoms, and about 0.1 eV below a gap of about 1.6 eV, with 1 hole between them for every 11 atoms.", "The crystal comes out as a metal with its U, which suits insulators: a U favours moments, and an order of charges or orbitals that would open a gap can be missed."]}, "run_times": {"relaxation_and_ground_state": ["The learned potential PET-OMat, first guess at the structure, which DFT may not use (11 atoms): 10 s on 4 vCPUs (AMD EPYC).", "r²SCAN+U single point, 6 runs (11 atoms, spin-polarised): from 44 s (45 k-points, light settings) to 1.9 min (72 k-points) on 4 vCPUs (Intel Xeon), summing to 7.5 min.", "r²SCAN+U single point, 24 runs (spin-polarised): from 29 s (11 atoms, 200 k-points, light settings) to 12 min (22 atoms, 96 k-points, light settings) on 16 vCPUs, summing to 54 min.", "r²SCAN+U single point (22 atoms, 288 k-points, spin-polarised): 7.0 min on 32 vCPUs (Intel Xeon).", "r²SCAN+U search for the lowest filling of the orbitals, 3 runs (11 atoms, 24 k-points, spin-polarised, light settings): 43 s to 2.7 min each on 4 vCPUs (Intel Xeon), summing to 4.8 min.", "r²SCAN+U relaxation, 3 runs (spin-polarised): from 2.5 min (22 atoms, 120 k-points, 5 steps) to 18 min (11 atoms, 288 k-points, 15 steps) on 16 vCPUs, summing to 25 min.", "r²SCAN+U single point with band energies, 3 runs (11 atoms, 576 k-points, spin-polarised): from 71 s to 3.2 min (both of those: bands at 377 k-points) on 16 vCPUs, summing to 7.3 min.", "r²SCAN+U single point with density of states (11 atoms, 140 k-points, 1,120-point k-mesh for the density of states, spin-polarised): 94 s on 16 vCPUs (Intel Xeon).", "r²SCAN+U+SOC single point with density of states (11 atoms, 140 k-points, 1,120-point k-mesh for the density of states): 6.2 min on 16 vCPUs (Intel Xeon).", "Together these used 30 vCPU-hours."]}}